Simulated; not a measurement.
{"formula": "C7H17NaO10", "space_group": "P2_1", "property": "orbital make-up of the electronic states", "method": {"name": "r²SCAN+rVV10, with Löwdin's projections of the states", "program": "our DFT code", "known_error": "In our tests on 61 crystals, our DFT code and VASP agreed within 0.05 eV on a centre and 1 point on a share nine times in ten, but another choice of orbitals often changes a share by 10 to 60% of itself, and typically moves a centre by 0.1 eV, or by 0.3 for an early metal's d and 0.7 for a metal's p."}, "notes": ["Our DFT code projects the states on free atoms' orbitals, made orthogonal by Löwdin's method, and our own script averages over energy, so counts and shares are approximate.", "A shell's centre is the mean energy of the middle 80% of its filled states, over all its element's atoms, and its marks are the means around their 10% and 90% points. Its count includes its share of the bonds, so a formally empty shell has one too.", "What a shell has below the lowest energy that is counted, as in the 2s bands of N, O and F, is left out, so its count can be short.", "Energies are from the valence-band top, and states are counted down to −12 eV. A shell may have gaps between its marks, so its centre is a mean and needn't be a level. Weight in a distant band can pull a mark far out, and the centre too.", "The shares of the highest filled and the lowest empty state are means over any states that are degenerate with them. Those within 0.3 eV can differ, since a flatter band nearby can outweigh that state.", "The rest of the states lies in shells that aren't named, such as most elements' outer s, or in no orbital, as between the atoms. Most metals' empty p shells aren't projected on, so their neighbours' counts and shares take in part of that weight.", "The remaining notes are on the crystal's structure and ground state.", "The gap in r²SCAN+rVV10 is typically 20 to 30% too narrow, by our tests."], "values": {"filled_shells": {"H 1s": {"electrons_per_atom": 0.5, "centre_eV": -5.6, "lower_mark_eV": -9.0, "upper_mark_eV": -1.3}, "C 2p": {"electrons_per_atom": 2.4, "centre_eV": -5.1, "lower_mark_eV": -8.6, "upper_mark_eV": -1.1}, "O 2p": {"electrons_per_atom": 4.8, "centre_eV": -3.45, "lower_mark_eV": -7.7, "upper_mark_eV": -0.6}}, "shares_within_0.3_eV_of_the_valence_band_top_percent": {"O 2p": 68, "C 2p": 23, "H 1s": 6, "the rest": 3}, "shares_within_0.3_eV_of_the_conduction_band_bottom_percent": {"C 2p": 53, "O 2p": 33, "H 1s": 7, "the rest": 8}, "shares_of_the_highest_filled_state_percent": {"O 2p": 67, "C 2p": 25, "H 1s": 5, "the rest": 3}, "shares_of_the_lowest_empty_state_percent": {"C 2p": 51, "O 2p": 32, "H 1s": 7, "the rest": 10}}, "structure": {"cell": {"a": 6.05, "b": 9.078, "c": 10.442, "beta": 102.52}, "sites": [["Na", "2a", 0.0054, -0.0004, 0.3027], ["H", "2a", -0.0027, 0.8662, 0.7686], ["H", "2a", 0.0356, 0.1528, 0.0923], ["H", "2a", 0.0231, 0.1801, 0.7868], ["H", "2a", 0.0957, 0.3184, 0.4662], ["H", "2a", 0.1996, 0.4725, 0.1224], ["H", "2a", 0.2379, 0.2202, 0.7343], ["H", "2a", 0.2307, 0.7208, 0.5411], ["H", "2a", 0.2377, 0.0411, 0.9372], ["H", "2a", 0.2476, 0.3079, 0.9417], ["H", "2a", 0.3074, 0.5587, 0.2499], ["H", "2a", 0.3624, 0.9246, 0.7765], ["H", "2a", 0.3873, 0.9513, 0.0796], ["H", "2a", 0.3863, 0.2216, 0.271], ["H", "2a", 0.432, 0.7999, 0.3734], ["H", "2a", 0.4169, 0.6766, 0.9709], ["H", "2a", 0.4735, 0.5064, 0.6859], ["H", "2a", 0.4251, 0.3939, 0.424], ["C", "2a", 0.2314, 0.8325, 0.5817], ["C", "2a", 0.2912, 0.0501, 0.0439], ["C", "2a", 0.2936, 0.8198, 0.733], ["C", "2a", 0.3644, 0.0863, 0.5463], ["C", "2a", 0.4025, 0.923, 0.526], ["C", "2a", 0.4399, 0.1861, 0.0781], ["C", "2a", 0.4693, 0.6988, 0.7736], ["O", "2a", 0.0154, 0.8977, 0.5353], ["O", "2a", 0.0988, 0.0541, 0.1017], ["O", "2a", 0.0985, 0.7807, 0.7803], ["O", "2a", 0.1242, 0.2618, 0.7775], ["O", "2a", 0.1615, 0.5254, 0.1962], ["O", "2a", 0.2465, 0.1578, 0.455], ["O", "2a", 0.3116, 0.3164, 0.0365], ["O", "2a", 0.3665, 0.5634, 0.725], ["O", "2a", 0.3696, 0.8977, 0.3884], ["O", "2a", 0.4558, 0.1396, 0.6586]], "relaxed_in": "r²SCAN+rVV10", "starting_structure": "a measured one from the Crystallography Open Database"}, "ground_state": {"method": "r²SCAN+rVV10", "program": "our DFT code", "energy_above_hull_meV_per_atom": 147, "magnetic_order": "none"}, "notes_on_the_results": {"notes": ["The remaining notes are on the crystal's structure and ground state.", "Its volume ends 6% smaller than in the measured structure from which it began. The calculation leaves out thermal and zero-point expansion."]}, "run_times": {"this_property": ["Our DFT code, r²SCAN+rVV10 single point with density of states (70 atoms, 45 k-points, 360-point k-mesh for the density of states): 4.7 min on 16 vCPUs (AMD EPYC)."]}}